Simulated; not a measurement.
{"formula": "Rb2W2O7", "space_group": "P2_1/c", "property": "refractive index and optical absorption", "method": {"name": "r²SCAN by independent particles, moved to HSE06's gap, without excitons, local fields, phonons or spin–orbit coupling", "program": "dft", "known_error": "In our tests on 54 crystals with direct gaps over 1.2 eV, it missed the refractive index measured below the gap by 3% on average, while Abbe numbers were about a quarter too high, and absorption near the edge was often only half the measured."}, "notes": ["If p, d or f levels of W form a band edge, spin–orbit coupling mixes them, which can brighten a weak or forbidden transition, though not one that parity forbids, and can shrink the spread between polarisations.", "The onsets share the error of HSE06's gap. In our tests on 25 oxides of early transition metals to which it gave 2 to 4 eV, HSE06 missed the measured gap, mostly an edge of absorption, by 0.4 eV on average, and was usually too wide.", "Coordinates of k are in the reciprocal axes of the conventional cell.", "The remaining notes are on the crystal's structure and ground state.", "The gap in r²SCAN is typically 20 to 30% too narrow, by our tests."], "caution": "The crystal's structure or ground state is in some doubt; see the notes after the results.", "structure": {"cell": {"a": 3.955, "b": 14.24, "c": 6.049, "beta": 90.43}, "sites": [["Rb", "4e", 0.4874, 0.172, 0.1717], ["W", "4e", 0.0575, 0.5622, 0.7837], ["O", "2a", 0, 0, 0], ["O", "4e", 0.006, 0.5779, 0.0871], ["O", "4e", 0.0054, 0.6794, 0.6948], ["O", "4e", 0.491, 0.0532, 0.7236]], "relaxed_in": "r²SCAN", "starting_structure": "a calculated one from the Materials Project"}, "values": {"refractive_index_at_long_wavelengths": 1.99, "electronic_permittivity": 3.95, "refractive_index_at_589_nm": 2.04, "refractive_index_at_589_nm_by_polarisation": {"along b": 2.0, "at 11° from a": 2.03, "at 10° from c": 2.09}, "birefringence_at_long_wavelengths": 0.073, "birefringence_at_589_nm": 0.087, "abbe_number": 26, "onset_of_direct_absorption_at_1_per_μm_eV": 4.56, "onset_above_band_gap_eV": 0.63, "onset_of_direct_absorption_at_10_per_μm_eV": 4.87, "direct_absorption_at_589_nm_per_μm": 0, "efficiency_of_an_ideal_solar_cell_0.5_μm_thick_by_direct_absorption_percent": 0.0}, "ground_state": {"method": "r²SCAN", "program": "dft", "energy_above_hull_meV_per_atom": 0, "magnetic_order": "none"}, "notes_on_the_results": {"notes": ["Every transition is moved up by 0.98 eV, which makes the least direct gap 4.50 eV, as in HSE06. The band gap in HSE06 is 3.93 eV, and without phonons nothing is absorbed between the two.", "The transition across r²SCAN's least direct gap, at the zone-boundary point k = (0, 0, 0.5), is forbidden or nearly so: its Kane energy 2|p|²/m is under 0.01 eV. The first transition at that point whose mean Kane energy is 1 eV or more lies 0.09 eV higher.", "Some polarisation reaches 1 per μm at 4.54 eV, and at 4.98 eV all of them do, a spread of 0.44 eV. The first polarisation lies along c and the last along a, 89° apart.", "Up to 11 eV, the mean ε₂, smoothed, has peaks of 7.1 at 6.2 eV, 2.9 at 9.1 eV and 4.6 at 10.4 eV.", "The remaining notes are on the crystal's structure and ground state.", "Learned potentials relaxed some other structures of this formula and put them higher, and DFT didn't calculate them, so one may still be lower."]}, "run_times": {"this_property": ["HSE06 single point with band energies (22 atoms, 24 k-points, bands at 5 k-points): 43 s on 16 vCPUs (AMD EPYC).", "r²SCAN single point with independent-particle optics, 2 runs (22 atoms, 56 k-points): 30 s (1 k-point for the optics, 60 empty bands) and 26 min (91 empty bands) on 4 vCPUs (AMD EPYC).", "Together these used 1.9 vCPU-hours."]}}